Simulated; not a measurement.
{"formula": "Ag2MnF5", "space_group": "C2/c", "property": "electronic permittivity and Born charges", "method": {"name": "HSE06 perturbation theory, with the ions held, on the structure from r²SCAN+U (U = 1.7 eV on Mn), in its magnetic order", "program": "dft", "known_error": "In our tests of HSE06 on 15 magnetic insulators, beside four in which it gave no value or didn't finish, the electronic permittivity was typically 6% from the measured one, and no crystal's mean error was much over 10%, except in two compounds of Eu, whose values were 20 and 51% too high."}, "notes": ["The indices and the reflectance, at normal incidence, hold well below the gap and above the vibrations, and the polarisability is by Clausius and Mossotti's relation. A single permittivity is a mean over directions, and the single index and the reflectance follow from the mean electronic permittivity. The principal indices are listed lowest first, and the birefringence is their spread.", "Tensors have x along a and y in the plane of a and b, and a Born tensor is that of the atom at its site's listed position, with a row for each direction of the field. An element's sites are numbered in the structure's order.", "The structure's stability wasn't tested in HSE06.", "The remaining notes are on the crystal's structure and ground state.", "In our tests on five chlorides and bromides, the gap in r²SCAN with a U was up to 1.5 eV too narrow. We have tested no fluoride, whose gap may be several eV too narrow.", "r²SCAN+U can choose the wrong magnetic order, or give one to a crystal that really has none."], "structure": {"cell": {"a": 10.846, "b": 5.484, "c": 8.093, "beta": 112.79}, "sites": [["Ag", "8f", 0.1464, 0.4723, 0.325], ["Mn", "4a", 0, 0, 0], ["F", "4e", 0, 0.1036, 0.25], ["F", "8f", 0.1299, 0.2356, 0.0354], ["F", "8f", 0.1363, 0.2346, 0.5995]], "relaxed_in": "r²SCAN+U (U = 1.7 eV on Mn)", "starting_structure": "a calculated one from the Open Quantum Materials Database"}, "values": {"electronic_permittivity": 2.76, "refractive_index": 1.66, "principal_refractive_indices": [1.609, 1.683, 1.689], "birefringence": 0.08, "reflectance_below_the_gap": 0.062, "electronic_polarisability_Å3_per_formula_unit": 9.78, "electronic_permittivity_tensor": [[2.82, 0, 0.08], [0, 2.83, 0], [0.08, 0, 2.62]], "born_charges_e": [{"site": "Ag", "mean": 1.4, "tensor": [[1.32, 0.07, -0.07], [0.07, 1.49, 0.04], [-0.06, 0.04, 1.38]]}, {"site": "Mn", "mean": 3.16, "tensor": [[3.19, -0.03, 0.16], [0.02, 3.45, 0.25], [0.13, 0.06, 2.83]]}, {"site": "F1", "mean": -1.24, "tensor": [[-0.9, 0, 0.37], [0, -1.18, 0], [0.37, 0, -1.65]]}, {"site": "F2", "mean": -1.16, "tensor": [[-1.23, -0.41, -0.04], [-0.52, -1.35, -0.08], [0, 0.03, -0.91]]}, {"site": "F3", "mean": -1.19, "tensor": [[-1.23, -0.22, -0.15], [-0.33, -1.28, -0.25], [-0.19, -0.26, -1.06]]}]}, "ground_state": {"method": "r²SCAN+U", "program": "dft", "energy_above_hull_meV_per_atom": 0, "magnetic_order": "antiferromagnetic"}, "run_times": {"this_property": ["HSE06 single point (16 atoms, 30 k-points, spin-polarised): 3.4 min on 16 vCPUs (AMD EPYC).", "HSE06 DFPT permittivity and Born charges with their ground state (16 atoms, 30 k-points, further k-points of its own for the field's response, spin-polarised): 6.1 min on 32 vCPUs (AMD EPYC).", "Together these used 4.2 vCPU-hours."]}}